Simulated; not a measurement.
{"formula": "V2W3Mo3", "space_group": "Immm", "property": "electric field gradients and quadrupole couplings", "method": {"name": "r²SCAN", "program": "dft", "known_error": "In our tests on 74 crystals, 83 quadrupole couplings of various elements lay typically 10% from the measured ones, and within 25% four times in five, though small ones can be far off."}, "notes": ["The gradients are for atoms at rest. Vzz is the tensor's principal value of largest size. A coupling is the size of eQVzz/h, for the isotope's tabulated quadrupole moment Q (Stone, IAEA, INDC(NDS)-0833, 2021). A site's number counts its element's sites in the structure's order.", "Spin–orbit coupling is left out, which can move the gradients at and beside W. In our tests it moved some heavy elements' by next to nothing, and Bi's in Bi₂Se₃ by over half.", "We haven't compared a gradient at W1 and W2 with measurement, so the known error doesn't cover it."], "caution": "Some of these results are doubtful; see the notes after them.", "structure": {"cell": {"a": 3.118, "b": 4.452, "c": 17.449}, "sites": [["V", "4i", 0, 0, 0.2491], ["W", "2a", 0, 0, 0], ["W", "4j", 0.5, 0, 0.3716], ["Mo", "2c", 0.5, 0.5, 0], ["Mo", "4j", 0.5, 0, 0.1283]], "relaxed_in": "r²SCAN", "starting_structure": "a calculated one from the Alexandria database"}, "values": {"sites": {"V": {"Vzz_1e21_V_per_m2": -0.75, "asymmetry": 0.24, "Vzz_axis": "along c", "isotope": "51V", "quadrupole_coupling_size_MHz": 0.941, "highest_NQR_line_MHz": 0.201}, "W1": {"Vzz_1e21_V_per_m2": -0.71, "asymmetry": 0.43}, "W2": {"Vzz_1e21_V_per_m2": 2.71, "asymmetry": 0.67}, "Mo1": {"Vzz_1e21_V_per_m2": 0.57, "asymmetry": 0.22, "isotope": "95Mo", "quadrupole_coupling_size_MHz": 0.302, "highest_NQR_line_MHz": 0.09}, "Mo2": {"Vzz_1e21_V_per_m2": 1.89, "asymmetry": 0.89, "isotope": "95Mo", "quadrupole_coupling_size_MHz": 1.01, "highest_NQR_line_MHz": 0.271}}}, "ground_state": {"method": "r²SCAN", "program": "dft", "energy_above_hull_meV_per_atom": 38, "magnetic_order": "none"}, "notes_on_the_results": {"notes": ["By Löwdin's projections, V's d orbitals hold 3.92 electrons, and dxy + dx²−y² − (dxz + dyz)/2 − dz² is −0.03, with z along the axis of Vzz. These counts move charge from anions to cations, so they compare only between sites with like neighbours, and to about 0.03 electron. A positive imbalance makes Vzz more positive, but uneven p orbitals, which aren't counted, often outweigh it.", "At W1, W2, Mo1 and Mo2, a coarser mesh of k-points may change the gradient by up to a quarter, or by 0.04 × 10²¹ V/m² where it is small.", "Where the asymmetry is near 1, Vzz's sign and axis say little."]}, "run_times": {"this_property": ["r²SCAN single point with electric field gradients, 2 runs (8 atoms): 13 s (1,600 k-points) and 23 s (3,240 k-points) on 16 vCPUs (AMD EPYC).", "r²SCAN single point (8 atoms, 768 k-points): 26 s on 4 vCPUs (AMD EPYC).", "Together these used 11 vCPU-minutes."]}}